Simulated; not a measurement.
{"film": "amorphous TeO₂", "guest": "Be", "charge": "+2", "method": "Plane-wave PAW DFT in our DFT code, at Γ, in fixed periodic cells with one added atom of the guest. Many starts were proposed by a learned potential, and r²SCAN found every structure here, with a cutoff of 330 eV, coarse grids and a held total spin. Energies are single points at those structures, with a free spin and the program's search for lower electronic states, in r²SCAN, r²SCAN+rVV10 and PBEsol at 570 eV, and in HSE06 and DD-PBE0 at 510 eV. (The cutoffs are smooth, and the program's warnings quote their upper ends, 10% higher.) Another method may prefer another site, spin or path than r²SCAN's. DD-PBE0 is PBE0 with 1/ε∞ of exact exchange, here 0.22. A full shell with a wide gap was tested for a magnetic state only in r²SCAN. There is no spin–orbit coupling, and no thermal or zero-point term. A cell's highest filled and lowest empty Kohn–Sham levels are given where they lie at the guest, shifted for its images, which can put them outside the gap.", "cells": "The film is modelled by 6 periodic cells, with no surface, which were chosen from 8 for a low energy and a wide gap. First the learned potential PET-MAD-S 1.6 quenched them from the melt at a median rate of about 50 K/ps, with springs to keep hot anions from pairing. r²SCAN, in an earlier build of our DFT code, then aged each by keeping whichever of over 100 local disturbances lowered it, and r²SCAN+rVV10 relaxed it to zero stress. This record uses 2 of them.", "check_against_measurements": "This film and charge haven't been checked. In the method's main check, which it missed, singly charged ions' barriers in SiO₂ and As₂Se₃ were about a quarter too low. Six looser comparisons were from 56% too low to 31% too high, and four disputed or doubtful measurements were missed by factors of 2 to 9.", "known_errors": "Cells' barriers scatter by a median 21% of their mean. A missed chain leaves a barrier too high, and a missed site too low. Searched twice as hard from another seed, 11 barriers under 2.8 eV moved by a mean of 7% (37% at worst). Higher ones are usually too high: 11 moved by a mean of 12% (39% at worst), mostly downwards. The RPA, at r²SCAN's structures, differed from 113 full shells' barriers by a mean of 4%, and VASP's r²SCAN from 14 barriers by 1%. In cells four times as large, 9 barriers at charge +1 moved by a mean of 1.4%, and 3 other saddles weren't found again. Real films have rarer and deeper traps, and other defects, than a few small cells do.", "film_alone": {"atoms_in_a_cell": {"O": 68, "Te": 34}, "density_g_per_cm3": 5.61, "r²SCAN_permittivity_at_Γ_as_a_median_of_three_cells": {"static": 24.56, "optical": 4.49}, "gap_at_Γ_eV": {"r²SCAN": 3.12, "r²SCAN+rVV10": 3.09, "PBEsol": 2.74, "HSE06": 3.91, "DD-PBE0": 4.42}}, "definitions": "A cell's barrier is the highest top on the lowest chain of hops found that takes the guest from its lowest site to a site at least 10 Å away, and counts from the lowest site. The search, in r²SCAN, pulled the guest from the low sites in many directions, ran elastic bands between some of them, converged the saddles that mattered, and relaxed to both sides of each. The other methods were run only at the first site and r²SCAN's one or two highest tops, so they can miss their own highest. It's that atom's own barrier, with no field and no other defect. The charge is the whole cell's, and the barrier has no correction for its images. The film's strain energy is that of its atoms as they stand, with the guest taken away, over the untouched film. Its lasting change compares the last site with the first, each emptied and relaxed. Two of the film's atoms count as bonded up to 0.33 Å over their covalent radii's sum, unless both are Si, Ge, B or P and they share two or more N, O or C neighbours. A bond is listed as broken or made only if their distance also changes by over 0.5 Å, and a metal's contacts with metals, Si or Ge aren't listed.", "this_charge's_mean_energy_over_the_stablest_at_mid-gap_eV": {"r²SCAN": 0.0, "HSE06": 0.0}, "mean_barrier_eV": {"r²SCAN": 2.48, "r²SCAN+rVV10": 2.49, "PBEsol": 2.35, "HSE06": 2.34, "DD-PBE0": 2.36}, "methods_spread_percent_of_r²SCAN's": 6, "methods_agree_on_the_cells'_order": true, "rates": {"about": "log₁₀ of the rate a second of such a move, from each method's mean barrier, with an assumed prefactor of 10¹³ a second, no field, and the film and the charge unchanged. An error of 0.2 eV is 1.5 powers of ten at 400 °C.", "100 °C": {"r²SCAN": -20.5, "r²SCAN+rVV10": -20.6, "PBEsol": -18.7, "HSE06": -18.6, "DD-PBE0": -18.9, "r²SCAN's_slowest_and_fastest_cells": [-27.7, -13.3]}, "400 °C": {"r²SCAN": -5.6, "r²SCAN+rVV10": -5.6, "PBEsol": -4.6, "HSE06": -4.5, "DD-PBE0": -4.7, "r²SCAN's_slowest_and_fastest_cells": [-9.6, -1.6]}}, "by_cell": {"cell 1": {"search": "6 paths that a learned potential proposed, 1095 pulls (390 of them drawing together atoms of the film that had lost a bond) and 29 bands met 472 sites and 78 converged saddles, in 44,000 force calls, of which the last 14,617 gained little or nothing. It had gone on from a lower site that was found after it first ended.", "barrier_eV": {"r²SCAN": 3.01, "r²SCAN+rVV10": 3.02, "PBEsol": 2.75, "HSE06": 2.82, "DD-PBE0": 2.83}, "r²SCAN": {"lowest_site": {"film's_bonds_changed": {"broken": {"Te–O": 27}, "made": {"Te–O": 28}}, "neighbours_Å": "O 1.59, O 1.64, O 1.64, O 1.65", "guest's_Bader_charge_e": 1.76, "cell's_moment_μB": 0, "film's_strain_energy_eV": 3.29, "atoms_within_3.6_Å_of_the_guest_xyz": "O 0.14 -1.08 -1.17; O 0.59 -0.62 1.39; O -1.44 0.78 0.12; O 1.17 1.12 -0.32; Te 2.86 0.26 -0.15; Te -1.36 -2.13 -1.43; O -2.34 -1.42 1.36; Te 1.22 2.11 1.92; Te -2.81 0.43 1.35; Te -0.16 -1.02 3.06; O -1.35 0.58 2.98; O -1.82 -0.79 -2.89; O -0.51 -3.50 -0.18"}, "highest_top": {"distance_from_the_lowest_site_Å": 4.5, "film's_bonds_changed_since_then": {"broken": {"Te–O": 9}, "made": {"Te–O": 9, "Te–Te": 1}}, "neighbours_Å": "O 1.51, O 1.53, O 1.60", "guest's_Bader_charge_e": 1.75, "cell's_moment_μB": 0, "film's_strain_energy_eV": 4.62, "atoms_within_3.6_Å_of_the_guest_xyz": "O 0.92 -1.14 0.36; O -0.97 -0.09 -1.17; O 0.00 1.56 0.37; O -1.14 0.25 1.94; Te -2.01 1.37 -0.51; Te 1.34 -2.04 -1.26; Te 0.59 1.40 2.31; O 2.37 -0.21 -1.46; O 2.32 1.82 1.36; O -1.93 -2.20 1.46; O 0.19 -3.44 -0.33"}, "hops": [{"top_eV": 2.81, "top_is": "the highest point of a pull or a band, as no saddle converged", "neighbours_at_the_top_Å": "O 1.60, O 1.62, O 1.66, O 1.68", "next_site_eV": 0.04, "neighbours_there_Å": "O 1.61, O 1.64, O 1.65, O 1.65", "guest_moves_Å": 0.1, "film's_largest_move_Å": 0.9}, {"top_eV": 1.5, "top_is": "the highest point of a pull or a band, as no saddle converged", "neighbours_at_the_top_Å": "O 1.60, O 1.61, O 1.64, O 1.66", "next_site_eV": 0.73, "neighbours_there_Å": "O 1.60, O 1.61, O 1.65, O 1.68", "guest_moves_Å": 2.7, "film's_largest_move_Å": 2.3, "lesser_sites_passed": 3}, {"top_eV": 3.01, "neighbours_at_the_top_Å": "O 1.51, O 1.53, O 1.60", "next_site_eV": 1.93, "neighbours_there_Å": "O 1.58, O 1.59, O 1.62, O 1.68", "guest_moves_Å": 3.5, "film's_largest_move_Å": 1.5, "lesser_sites_passed": 3}, {"top_eV": 2.65, "neighbours_at_the_top_Å": "O 1.52, O 1.57, O 1.61, O 2.09", "next_site_eV": 1.27, "neighbours_there_Å": "O 1.58, O 1.62, O 1.65, O 1.70", "guest_moves_Å": 0.9, "film's_largest_move_Å": 1.4, "lesser_sites_passed": 1}, {"top_eV": 2.78, "neighbours_at_the_top_Å": "O 1.48, O 1.50, O 2.17, Te 2.77", "next_site_eV": 1.85, "neighbours_there_Å": "O 1.63, O 1.63, O 1.66, O 1.68", "guest_moves_Å": 2.3, "film's_largest_move_Å": 1.8, "lesser_sites_passed": 2}, {"top_eV": 2.41, "neighbours_at_the_top_Å": "O 1.58, O 1.59, O 1.60", "next_site_eV": 1.48, "neighbours_there_Å": "O 1.52, O 1.53, O 1.54", "guest_moves_Å": 2.3, "film's_largest_move_Å": 0.9, "lesser_sites_passed": 5}], "film's_bonds_changed_at_the_end": {"broken": {"Te–O": 12}, "made": {"Te–O": 10}}, "lasting_change_in_the_film_eV": -0.2}}, "cell 2": {"search": "5 paths that a learned potential proposed, 317 pulls (126 of them drawing together atoms of the film that had lost a bond) and 17 bands met 151 sites and 28 converged saddles, in 11,961 force calls, of which the last 3,826 gained little or nothing.", "barrier_eV": {"r²SCAN": 1.95, "r²SCAN+rVV10": 1.95, "PBEsol": 1.95, "HSE06": 1.87, "DD-PBE0": 1.88}, "r²SCAN": {"lowest_site": {"film's_bonds_changed": {"broken": {"Te–O": 4}, "made": {"Te–O": 1}}, "neighbours_Å": "O 1.61, O 1.63, O 1.64, O 1.67", "guest's_Bader_charge_e": 1.76, "cell's_moment_μB": 0, "film's_strain_energy_eV": 2.98, "atoms_within_3.6_Å_of_the_guest_xyz": "O -0.10 1.49 -0.59; O 1.33 -0.86 -0.40; O -1.50 -0.64 -0.06; O 0.19 -0.01 1.66; Te 1.88 -1.51 1.31; Te -1.22 -1.16 2.25; Te -1.89 2.03 -0.77; O 0.35 -2.59 1.61; Te 2.50 1.94 0.04; Te -0.68 -0.23 -3.27; O -1.98 1.02 -2.53; O -1.50 -1.81 -2.52; Te -2.93 -1.58 -0.96; O -2.11 0.63 2.68"}, "highest_top": {"distance_from_the_lowest_site_Å": 2.3, "film's_bonds_changed_since_then": {"broken": {"Te–O": 2}, "made": {"Te–O": 3}}, "neighbours_Å": "O 1.55, O 1.56, O 1.59", "guest's_Bader_charge_e": 1.76, "cell's_moment_μB": 0, "film's_strain_energy_eV": 3.7, "atoms_within_3.6_Å_of_the_guest_xyz": "O 0.13 0.88 -1.27; O 1.19 -0.96 0.26; O -1.18 -0.73 0.79; O -0.84 1.93 1.25; O -0.48 -1.92 -1.54; Te 0.11 -2.54 0.32; Te 0.30 2.91 0.16; Te -1.32 1.40 -2.38; Te -1.89 -0.20 2.48; O -0.01 0.04 3.24; O 0.81 -2.56 2.29; O -1.04 3.20 -1.19"}, "hops": [{"top_eV": 1.95, "neighbours_at_the_top_Å": "O 1.55, O 1.56, O 1.59", "next_site_eV": 0.48, "neighbours_there_Å": "O 1.57, O 1.63, O 1.65, O 1.69", "guest_moves_Å": 3.7, "film's_largest_move_Å": 1.3, "lesser_sites_passed": 2}, {"top_eV": 1.49, "neighbours_at_the_top_Å": "O 1.52, O 1.57, O 1.58", "next_site_eV": 0.53, "neighbours_there_Å": "O 1.59, O 1.62, O 1.63, O 1.68", "guest_moves_Å": 1.8, "film's_largest_move_Å": 1.2, "lesser_sites_passed": 1}, {"top_eV": 1.41, "neighbours_at_the_top_Å": "O 1.60, O 1.62, O 1.66, O 1.67", "next_site_eV": 0.55, "neighbours_there_Å": "O 1.57, O 1.58, O 1.60, O 1.73", "guest_moves_Å": 2.6, "film's_largest_move_Å": 1.6, "lesser_sites_passed": 3}, {"top_eV": 1.47, "neighbours_at_the_top_Å": "O 1.49, O 1.54, O 1.55", "next_site_eV": 0.48, "neighbours_there_Å": "O 1.55, O 1.59, O 1.67, O 1.73", "guest_moves_Å": 1.1, "film's_largest_move_Å": 1.7, "lesser_sites_passed": 3}, {"top_eV": 1.35, "neighbours_at_the_top_Å": "O 1.62, O 1.62, O 1.66, O 2.19", "next_site_eV": 0.65, "neighbours_there_Å": "O 1.54, O 1.54, O 1.57", "guest_moves_Å": 4.8, "film's_largest_move_Å": 1.5, "lesser_sites_passed": 6}, {"top_eV": 1.6, "neighbours_at_the_top_Å": "O 1.55, O 1.56, O 1.59", "next_site_eV": 1.19, "neighbours_there_Å": "O 1.54, O 1.57, O 1.59", "guest_moves_Å": 2.1, "film's_largest_move_Å": 1.8, "lesser_sites_passed": 1}], "film's_bonds_changed_at_the_end": {"broken": {"Te–O": 5}, "made": {"Te–O": 4}}, "lasting_change_in_the_film_eV": -0.08}}}, "run_times": ["further relaxations at one charge, in r²SCAN at the searches' cutoff, in our DFT code, 2 runs (103 atoms): 79 to 83 s each on one H100.", "a stretch of the search for hops, in r²SCAN at the searches' cutoff, in our DFT code, 7 runs (103 atoms): 290 to 2,571 s each on one H100.", "bands that could complete a lower chain, in r²SCAN at the searches' cutoff, in our DFT code, 4 runs (103 atoms): 36 to 79 s each on one H100.", "relaxations of the film with the guest taken out, in r²SCAN at the searches' cutoff, in our DFT code, 3 runs (102 atoms): 293 to 558 s each on 4 vCPUs (AMD EPYC 9755).", "single points in r²SCAN, with the search for lower states, in our DFT code, 9 runs (102 to 103 atoms): 73 to 647 s each on 8 vCPUs (AMD EPYC 9755).", "searches for saddles and their ends with a learned potential, and not DFT, 4 runs (103 atoms): 241 to 652 s each on one shared H100.", "saddles from proposed paths, in r²SCAN at the searches' cutoff, in our DFT code, 2 runs (103 atoms): 99 to 136 s each on one H100.", "single points in r²SCAN, then r²SCAN+rVV10, then PBEsol, with the search for lower states, in our DFT code, 4 runs (103 atoms): 103 to 123 s each on 8 vCPUs (AMD EPYC 9755).", "single points in HSE06, then DD-PBE0, with the search for lower states, in our DFT code, 4 runs (103 atoms): 17 to 20 s each on one H100."]}